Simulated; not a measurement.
{"formula": "V5As", "space_group": "Cmmm", "property": "magnetocrystalline anisotropy and orbital moments", "method": {"name": "r²SCAN with spin–orbit coupling, in the projected form, by second variation, summed by tetrahedra", "program": "dft", "known_error": "On 20 ferromagnetic metals in our tests, given their measured structures and orders, it had the measured easy direction for 16 and the anisotropy constant within a factor of two for 10, but another order can reverse its sign. r²SCAN has no unique form for spins that can tilt. On 60 random magnets with small cells, in the DFT code but with smearing, older PAW data and coarser k-meshes, the spin–orbit part in its multicollinear form, which we trust less, differed from the projected form's by a median of 21%, and had the other sign for 6. In the projected form, second variation came within 10% of self-consistent runs for 56 of the 58 of those that had both."}, "notes": ["The anisotropy is for 0 K, and includes the dipolar energy. We haven't tested the orbital moments against measurements.", "An element's sites are numbered as they come in the structure."], "caution": "The crystal's structure or ground state is in some doubt; see the notes after the results.", "values": {"anisotropy_constant_MJ_per_m3": 0.012, "anisotropy_energy_meV_per_magnetic_atom": 0.0062, "easy_axis": "b", "hard_axis": "a", "direction_is_clear_of_the_k_point_error": true, "spin_magnetisation_T": 0.05, "orbital_moments_μB": {"spins along b": {"V1": -0.009, "V2": -0.003, "V3": -0.003}, "spins along c": {"V1": -0.011, "V2": -0.003, "V3": -0.002}}}, "structure": {"cell": {"a": 4.095, "b": 12.174, "c": 3.199}, "sites": [["V", "2a", 0, 0, 0], ["V", "4i", 0, 0.3306, 0], ["V", "4j", 0, 0.1613, 0.5], ["As", "2c", 0.5, 0, 0.5]], "relaxed_in": "r²SCAN", "starting_structure": "a calculated one from the Alexandria database"}, "ground_state": {"method": "r²SCAN", "program": "dft", "energy_above_hull_meV_per_atom": 74, "magnetic_order": "ferromagnetic"}, "notes_on_the_results": {"notes": ["Spin–orbit coupling is added to the collinear state by second variation. In r²SCAN the spin moments within atomic spheres are V1 0.40, V2 0.14, V3 −0.19 μB.", "The easiest direction is b. Spins along c cost 0.0062 meV per magnetic atom more, and along a, the hardest, 0.0108. The barrier between the first two is K = 0.0124 MJ/m³, to within about 0.0019 from the k-points and how they are summed.", "In meV per magnetic atom, the energy along c less that along b is made of +0.0084 from spin–orbit coupling in second variation with smearing, −0.0019 from removing the smearing and −0.0004 from the dipolar fields between the atoms (without a sample's shape). Half the change in each element's spin–orbit energy is V +0.0085, As +0.0001. That splits what two elements cause together equally between them, and would add up to the first part if second order were exact.", "Orbital moments are means over a site's atoms, projected on orthogonalised (Löwdin) atomic orbitals, in second variation, and positive where parallel to the atom's spin.", "The anisotropy field 2|K|/M would be 0.61 T and the hardness 2.46, but no field, magnetic hardness or energy product is given as a value where μ₀M is under 0.2 T.", "The dipolar part is summed over the spin density of the run without spin–orbit coupling. It leaves out each atom's field on itself, taking an atom to be all the points that lie nearest to it. With touching spheres as the atoms, it would be −0.0003 meV per magnetic atom, in place of −0.0004.", "In its projected form, r²SCAN sees the spin density only along the direction that is being tested, so a tilt of the spins away from that direction has no exchange field.", "The finest k-mesh has 3,888 points. The directions' energies are summed on it by tetrahedra, which have no smearing but converge more slowly with the k-mesh. The density, the spin and orbital moments and the elements' shares have a Gaussian smearing of 0.1 eV. The PAW data and the cutoff, of 429 eV, are the defaults of the DFT code.", "The remaining notes are on the crystal's structure and ground state.", "DFT often gives a metal weak moments that the real one lacks, so this one's may not be real."]}, "run_times": {"this_property": ["r²SCAN single point (6 atoms, 486 k-points, spin-polarised): 15 s on 4 vCPUs (Intel Xeon).", "NumPy and SciPy, dipolar sum over the spin density: 3 s on 4 vCPUs (Intel Xeon).", "r²SCAN single point with force-theorem magnetic anisotropy, continued from the converged state (6 atoms, 486 k-points, 3,888-point k-mesh for the non-self-consistent bands, spin-polarised): 1.9 min on 4 vCPUs (Intel Xeon).", "Together these used 8.6 vCPU-minutes."]}}